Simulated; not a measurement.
{"material": "amorphous SiO₂/largely crystalline HfO₂ with an oxide layer of 50% Eu and 50% La", "family": "dipole layers between amorphous silica and largely crystalline hafnia", "design": {"dopant": "La", "codopant": "Eu", "share": 50}, "added_cations_1e14_per_cm2": {"Eu": 3.63, "La": 3.63}, "method": "Learned potentials made this structure. NEP89 quenched the two films, and PET-MAD relaxed them, and then, with every mass set to 25 u, melted the middle of the stack at 5000 K, held it at 3200 K for 4.5 ps, cooled it to 1400 K in 9 ps and then to 100 K, and relaxed it. r²SCAN in VASP at 420 eV (PAW, Γ point, dipole correction) then relaxed it for up to 12 steps, towards 0.12 eV/Å. Atoms tagged 0 stayed where the potentials put them, and those tagged 2 moved as one body. A threshold shift is the vacuum step of a blank, which is the same stack with a layer of HfO₂, less this stack's. The learned potential is poor for open 4f shells, so it melted Y in place of Eu, and only the DFT relaxation tells the two apart. There Eu is trivalent, with its 4f electrons held in the core, so their levels are left out of the gap. Our DFT code has no PAW file of Eu, Gd or Yb with 4f in the core, so VASP calculated these cells. The undoped ones are our DFT code's.", "check_against_measurements": "This method missed its check: for six elements, differences between mean shifts were 0.32 V off, where 0.25 was allowed and predicting no change gives 0.44. That supports a large change's direction, and not its size. The other quantities are unchecked. No measured shift was compared for Eu.", "limits": "There is no silicon channel, gate metal or fixed charge, and the layer was put at the interface by hand. The potentials have no explicit long-range electrostatics. PET-MAD's energies favour large dipoles more than r²SCAN's do, so it probably exaggerates differences between layers. The slab's free faces can set its gap. The melt's height is fixed by an assumed volume for each oxide, which the added thickness mostly repeats.", "note": "This is one small glass. Its step scatters from glass to glass by 0.6 to 1.2 V, depending on the layer, so only the mean of many is a prediction. A state's shares are of its weight inside VASP's PAW spheres, and another division would give other shares.", "zero_of_the_shifts": "The blank only adds HfO₂ to HfO₂, which should shift nothing, yet its vacuum step lies 0.26 ± 0.05 V from that of the stack with no layer, for an unknown cause. So the zero of these shifts is unsure by about that much, and those from the blank were mostly more negative than the measured ones.", "threshold_shift_of_all_cells_V": {"mean": -0.536, "standard_error": 0.068, "cells": 127, "mean_from_the_stack_with_no_layer": -0.275}, "r2SCAN": {"vacuum_step_hafnia_less_silica_eV": -0.365, "slab_gap_eV": 4.13, "highest_filled_state_shares": {"Si": 0.0, "O": 0.95, "Hf": 0.05, "La": 0.0, "Eu": 0.0}, "lowest_empty_state_shares": {"Si": 0.03, "O": 0.17, "Hf": 0.14, "La": 0.39, "Eu": 0.27}, "threshold_shift_V": -1.777, "largest_force_left_eV_per_angstrom": 0.466, "dopants": {"Eu": {"effective_coordination_number": 5.09, "oxygen_bond_angstrom": 2.323, "share_of_its_oxygens_on_Si": 0.78, "share_of_its_oxygens_on_Hf": 0.28}, "La": {"effective_coordination_number": 4.13, "oxygen_bond_angstrom": 2.337, "share_of_its_oxygens_on_Si": 0.41, "share_of_its_oxygens_on_Hf": 0.59}}, "Si_O_Si_bridges": 39, "oxygens_on_one_Si": 18, "O_O_bonds": 0}, "structure_from_the_learned_potentials": {"cell_angstrom": [10.5, 10.5, 30.0], "elements": "Si Si O O O Si O Si Si O O Si O O Si O O O O O O Si O O Si Si Si Si O O O Si O O O O Si O Si O O O O O Si O O O Si O O Si O Si O O Si O O O Si O Si O O O O O Si O Si O Hf O Hf O O O O O O O O O Hf Hf Hf Hf O O O O O O O Hf Hf Hf O O O O O Hf Hf O O O O Hf O Hf O O O Hf O Hf Hf O Hf O O Hf O O O O Hf Hf Hf O Hf O O O O O Hf O Hf O O O O O La O O O O O O Eu La La O O Eu Eu La O O Eu", "tags": "11010011101110000100101101000010011000100000001101111100010111110011101111111111112121212122211211222122222122221212212212121221212111212111122211111111111111111111", "positions_angstrom": [[0.279, 5.633, 13.922], [5.625, 7.466, 9.79], [6.332, 1.3, 5.489], [1.182, 5.509, 12.57], [5.314, 8.679, 8.697], [4.929, 1.329, 6.343], [7.111, 1.426, 13.593], [8.196, 4.493, 10.813], [3.831, 10.078, 15.66], [9.841, 3.925, 7.216], [5.018, 2.67, 12.595], [6.761, 0.763, 15.109], [7.754, 3.133, 11.713], [1.359, 10.039, 5.736], [8.41, 9.022, 7.683], [3.289, 8.158, 5.916], [5.456, 6.79, 6.713], [7.387, 5.65, 11.601], [3.045, 9.826, 7.929], [9.927, 9.384, 7.254], [4.366, 6.5, 10.315], [8.284, 3.799, 7.678], [4.498, 10.486, 10.268], [7.254, 7.221, 15.528], [10.483, 0.13, 6.381], [7.68, 8.693, 16.206], [7.74, 1.018, 6.264], [6.879, 6.454, 7.407], [4.402, 2.863, 6.423], [0.426, 1.409, 7.251], [0.653, 3.127, 11.68], [3.821, 6.833, 6.695], [3.861, 0.31, 5.653], [4.858, 10.125, 12.728], [9.52, 0.074, 20.503], [8.003, 7.577, 7.078], [0.567, 2.962, 7.643], [3.082, 6.84, 8.174], [0.513, 1.874, 10.564], [7.867, 2.301, 7.25], [8.279, 9.181, 9.276], [9.19, 0.723, 5.51], [6.716, 6.516, 9.026], [3.444, 5.372, 6.069], [4.472, 10.071, 8.702], [1.948, 3.514, 7.068], [9.269, 9.315, 11.776], [7.082, 0.161, 11.016], [2.856, 9.693, 6.299], [2.874, 10.082, 17.007], [7.508, 2.729, 18.855], [3.275, 5.724, 9.348], [5.88, 8.306, 11.182], [1.736, 3.832, 15.613], [8.104, 3.951, 9.27], [0.556, 2.949, 9.261], [3.469, 4.04, 7.018], [1.693, 0.956, 11.173], [7.447, 10.14, 7.045], [10.346, 0.649, 14.86], [6.59, 2.837, 12.847], [0.645, 10.344, 18.506], [0.774, 4.706, 11.214], [9.751, 5.062, 10.822], [3.98, 4.497, 8.524], [5.157, 0.792, 7.877], [1.97, 5.218, 10.176], [5.154, 0.677, 15.536], [5.653, 9.971, 11.345], [7.414, 4.981, 6.982], [8.617, 10.161, 10.597], [9.612, 0.996, 10.352], [5.789, 3.803, 19.106], [4.328, 8.551, 15.418], [7.755, 1.295, 20.339], [4.657, 5.938, 15.091], [9.498, 7.89, 20.842], [9.566, 4.524, 13.932], [2.449, 2.631, 20.81], [1.293, 5.348, 15.157], [6.324, 8.818, 17.128], [4.302, 10.077, 19.077], [2.462, 9.59, 24.502], [0.914, 2.383, 18.634], [2.46, 2.906, 22.977], [2.464, 3.874, 19.131], [5.959, 8.155, 22.982], [7.773, 6.553, 20.491], [4.21, 6.752, 22.496], [4.254, 2.452, 18.808], [9.461, 9.586, 24.507], [7.71, 9.274, 22.689], [2.459, 1.53, 24.449], [5.873, 2.669, 20.863], [6.148, 5.363, 20.338], [4.212, 0.241, 24.074], [2.413, 9.228, 19.009], [0.708, 6.442, 20.288], [2.46, 6.78, 24.452], [0.71, 9.274, 22.686], [0.713, 6.753, 22.495], [4.522, 7.524, 18.502], [0.71, 4.024, 22.684], [5.96, 2.907, 22.977], [7.711, 0.24, 24.075], [2.458, 4.339, 24.503], [7.709, 6.754, 22.496], [9.338, 5.392, 20.163], [4.209, 1.503, 22.493], [7.711, 5.49, 24.075], [0.713, 1.502, 22.491], [9.46, 2.906, 22.976], [9.514, 2.612, 20.728], [5.962, 4.335, 24.506], [5.901, 7.883, 20.845], [4.21, 5.49, 24.077], [7.712, 1.502, 22.492], [6.082, 9.15, 19.219], [0.711, 5.49, 24.074], [9.461, 6.777, 24.449], [0.656, 1.265, 20.34], [4.211, 4.024, 22.688], [0.744, 7.879, 18.878], [9.46, 8.156, 22.981], [9.108, 8.861, 16.9], [4.214, 9.276, 22.685], [9.46, 1.526, 24.445], [2.62, 3.058, 14.469], [2.462, 8.156, 22.979], [4.243, 1.169, 20.401], [0.711, 0.241, 24.073], [6.052, 0.166, 20.688], [4.192, 6.484, 20.328], [2.427, 5.371, 20.685], [5.96, 9.584, 24.511], [7.76, 7.718, 18.931], [9.461, 4.337, 24.504], [2.348, 0.104, 20.474], [5.417, 6.923, 16.674], [0.331, 3.049, 16.016], [9.441, 9.077, 19.012], [5.962, 1.524, 24.444], [7.711, 4.024, 22.687], [5.958, 6.775, 24.452], [2.745, 0.2, 14.603], [2.642, 7.912, 20.651], [0.196, 9.228, 13.493], [7.731, 10.341, 18.855], [4.1, 4.999, 18.939], [2.729, 3.805, 16.895], [7.466, 9.804, 15.009], [0.908, 5.1, 18.71], [6.819, 3.976, 14.026], [3.232, 1.36, 12.783], [4.879, 3.719, 15.578], [4.027, 7.635, 13.239], [9.902, 6.992, 13.974], [7.554, 1.852, 15.996], [9.179, 2.411, 14.578], [7.864, 5.94, 13.703], [9.541, 3.823, 18.466], [2.123, 8.263, 12.996], [6.071, 5.003, 17.253], [1.124, 0.937, 16.608]]}, "structure_after_r2SCAN": {"cell_angstrom": [10.5, 10.5, 30.0], "elements": "Si Si O O O Si O Si Si O O Si O O Si O O O O O O Si O O Si Si Si Si O O O Si O O O O Si O Si O O O O O Si O O O Si O O Si O Si O O Si O O O Si O Si O O O O O Si O Si O Hf O Hf O O O O O O O O O Hf Hf Hf Hf O O O O O O O Hf Hf Hf O O O O O Hf Hf O O O O Hf O Hf O O O Hf O Hf Hf O Hf O O Hf O O O O Hf Hf Hf O Hf O O O O O Hf O Hf O O O O O La O O O O O O Eu La La O O Eu Eu La O O Eu", "tags": "11010011101110000100101101000010011000100000001101111100010111110011101111111111112121212122211211222122222122221212212212121221212111212111122211111111111111111111", "positions_angstrom": [[0.523, 5.977, 13.871], [5.66, 7.486, 9.796], [6.332, 1.3, 5.489], [1.247, 5.628, 12.451], [5.314, 8.679, 8.697], [4.929, 1.329, 6.343], [7.503, 1.54, 13.354], [8.336, 4.641, 10.731], [4.479, 10.331, 15.535], [9.841, 3.925, 7.216], [5.393, 2.661, 12.16], [7.353, 0.978, 14.908], [8.185, 3.278, 11.684], [1.359, 10.039, 5.736], [8.41, 9.022, 7.683], [3.289, 8.158, 5.916], [5.456, 6.79, 6.713], [7.495, 5.763, 11.513], [3.045, 9.826, 7.929], [9.927, 9.384, 7.254], [4.402, 6.527, 10.312], [8.284, 3.799, 7.678], [4.492, 10.492, 10.268], [8.097, 7.594, 15.579], [10.483, 0.13, 6.381], [8.512, 9.12, 16.079], [7.74, 1.018, 6.264], [6.879, 6.454, 7.407], [4.402, 2.863, 6.423], [0.426, 1.409, 7.251], [0.544, 3.223, 11.687], [3.821, 6.833, 6.695], [3.861, 0.31, 5.653], [5.062, 10.214, 12.717], [10.362, 0.578, 20.277], [8.003, 7.577, 7.078], [0.567, 2.962, 7.643], [3.082, 6.84, 8.174], [0.506, 1.926, 10.577], [7.867, 2.301, 7.25], [8.279, 9.181, 9.276], [9.19, 0.723, 5.51], [6.716, 6.516, 9.026], [3.444, 5.372, 6.069], [4.472, 10.071, 8.702], [1.948, 3.514, 7.068], [9.167, 9.298, 11.756], [7.1, 0.273, 10.863], [2.856, 9.693, 6.299], [3.575, 10.381, 16.89], [8.387, 3.234, 18.567], [3.32, 5.739, 9.349], [5.95, 8.368, 11.152], [2.294, 4.175, 15.331], [8.104, 3.951, 9.27], [0.556, 2.949, 9.261], [3.469, 4.04, 7.018], [1.723, 1.064, 11.179], [7.447, 10.14, 7.045], [10.987, 0.982, 14.369], [6.884, 2.904, 12.638], [1.444, 10.833, 18.341], [0.808, 4.791, 11.153], [9.864, 5.238, 10.61], [3.98, 4.497, 8.524], [5.157, 0.792, 7.877], [2.03, 5.176, 10.125], [5.777, 0.888, 15.388], [5.729, 10.046, 11.288], [7.414, 4.981, 6.982], [8.617, 10.182, 10.568], [9.656, 0.984, 10.364], [6.684, 4.31, 18.867], [4.956, 8.786, 15.331], [8.632, 1.801, 20.05], [5.728, 6.307, 14.813], [10.345, 8.382, 20.543], [9.778, 4.918, 14.08], [3.381, 3.15, 20.486], [1.73, 5.685, 14.942], [7.103, 9.342, 16.906], [5.142, 10.578, 18.829], [3.359, 10.094, 24.179], [1.789, 2.875, 18.362], [3.357, 3.41, 22.654], [3.303, 4.371, 18.82], [6.856, 8.659, 22.66], [8.634, 7.064, 20.177], [5.107, 7.255, 22.174], [5.182, 2.956, 18.414], [10.358, 10.09, 24.184], [8.607, 9.777, 22.367], [3.356, 2.034, 24.126], [6.741, 3.173, 20.56], [6.998, 5.886, 20.051], [5.109, 0.744, 23.751], [3.24, 9.729, 18.832], [1.553, 6.913, 19.987], [3.357, 7.284, 24.129], [1.607, 9.777, 22.364], [1.61, 7.256, 22.173], [5.406, 8.002, 18.294], [1.607, 4.527, 22.361], [6.857, 3.411, 22.654], [8.608, 0.743, 23.752], [3.355, 4.842, 24.18], [8.606, 7.257, 22.173], [10.184, 5.909, 19.816], [5.106, 2.006, 22.17], [8.608, 5.994, 23.753], [1.61, 2.005, 22.168], [10.358, 3.41, 22.654], [10.394, 3.11, 20.427], [6.859, 4.838, 24.183], [6.807, 8.393, 20.558], [5.107, 5.994, 23.755], [8.609, 2.006, 22.169], [6.926, 9.674, 18.974], [1.608, 5.993, 23.752], [10.358, 7.281, 24.127], [1.506, 1.769, 20.054], [5.108, 4.528, 22.366], [1.604, 8.375, 18.631], [10.358, 8.66, 22.658], [9.978, 9.441, 16.654], [5.11, 9.78, 22.362], [10.357, 2.03, 24.122], [3.116, 3.376, 14.174], [3.358, 8.66, 22.657], [5.104, 1.694, 20.081], [1.608, 0.744, 23.75], [6.913, 0.7, 20.385], [5.054, 6.952, 20.047], [3.292, 5.87, 20.358], [6.857, 10.088, 24.188], [8.611, 8.233, 18.618], [10.358, 4.84, 24.181], [3.217, 0.645, 20.229], [6.242, 7.372, 16.496], [0.935, 3.329, 15.762], [10.29, 9.59, 18.807], [6.858, 2.028, 24.121], [8.608, 4.528, 22.364], [6.855, 7.279, 24.129], [3.316, 0.477, 14.577], [3.529, 8.404, 20.404], [0.454, 9.491, 13.145], [8.604, 10.838, 18.6], [4.961, 5.471, 18.618], [3.368, 4.282, 16.557], [8.212, 10.097, 14.777], [1.77, 5.602, 18.419], [7.015, 4.045, 13.816], [3.49, 1.597, 12.659], [5.561, 3.978, 15.702], [4.3, 7.774, 13.238], [10.208, 7.349, 13.849], [8.12, 2.145, 15.709], [9.674, 2.692, 14.138], [7.934, 6.187, 13.68], [10.423, 4.291, 18.12], [2.403, 8.441, 12.949], [6.934, 5.393, 17.011], [1.713, 1.159, 16.224]]}, "run_times": ["melt and quench of 2 cells with the learned potential PET-MAD, 64 runs (164 atoms): 2,066 to 4,894 s each on 4 vCPUs (AMD EPYC, Intel Xeon).", "r²SCAN relaxation in VASP, 127 runs (164 atoms): 2,316 to 6,812 s each on 16 vCPUs (AMD EPYC, Intel Xeon).", "HSE06 single point in VASP, 4 runs (164 atoms): 1,960 to 2,099 s each on 16 vCPUs (AMD EPYC)."]}